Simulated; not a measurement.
{"formula": "BaYON", "space_group": "Pca2_1", "property": "refractive index and optical absorption", "method": {"name": "r²SCAN by independent particles, moved to HSE06's gap, without excitons, local fields, phonons or spin–orbit coupling", "program": "dft", "known_error": "In our tests on 54 crystals with direct gaps over 1.2 eV, it missed the refractive index measured below the gap by 3% on average, while Abbe numbers were about a quarter too high, and absorption near the edge was often only half the measured."}, "notes": ["The onsets share the error of HSE06's gap. In our tests on 150 semiconductors to which it gave 1 to 4 eV, HSE06 missed the measured gap by 0.3 eV on average, and was up to about 1 eV too narrow in ionic ones.", "The remaining notes are on the crystal's structure and ground state.", "The gap in r²SCAN is typically 20 to 30% too narrow, by our tests."], "values": {"refractive_index_at_long_wavelengths": 2.14, "electronic_permittivity": 4.59, "refractive_index_at_589_nm": 2.25, "refractive_index_at_589_nm_by_polarisation": {"along a": 2.24, "along b": 2.28, "along c": 2.23}, "birefringence_at_long_wavelengths": 0.032, "birefringence_at_589_nm": 0.046, "abbe_number": 13, "onset_of_direct_absorption_at_1_per_μm_eV": 3.15, "onset_above_band_gap_eV": 0.35, "onset_of_direct_absorption_at_10_per_μm_eV": 3.54, "direct_absorption_at_589_nm_per_μm": 0, "efficiency_of_an_ideal_solar_cell_0.5_μm_thick_by_direct_absorption_percent": 3.8}, "structure": {"cell": {"a": 7.164, "b": 8.492, "c": 5.519}, "sites": [["Ba", "4a", 0.0803, 0.1399, 0], ["Y", "4a", 0.0901, 0.6084, 0.0159], ["O", "4a", 0.0495, 0.1566, 0.4837], ["N", "4a", 0.0997, 0.5979, 0.4283]], "relaxed_in": "r²SCAN", "starting_structure": "a calculated one from the Open Quantum Materials Database"}, "ground_state": {"method": "r²SCAN", "program": "dft", "energy_above_hull_meV_per_atom": 137, "magnetic_order": "none"}, "notes_on_the_results": {"notes": ["Every transition is moved up by 0.60 eV, which makes the least direct gap 2.87 eV, as in HSE06. The band gap in HSE06 is 2.80 eV, and without phonons nothing is absorbed between the two.", "The transition across r²SCAN's least direct gap, at Γ, is weak: its Kane energy 2|p|²/m is 0.44 eV, as a mean over polarisations (0.00 along a, 0.00 along b and 1.3 along c). The first transition at that point whose mean Kane energy is 1 eV or more lies 1.77 eV higher.", "Some polarisation reaches 1 per μm at 2.92 eV, and at 3.27 eV all of them do, a spread of 0.34 eV. By axis, it is first reached at 3.27 eV along a, 3.16 eV along b and 2.92 eV along c.", "Up to 10 eV, the mean ε₂, smoothed by 0.1 eV, has peaks of 5.1 at 5.6 eV, 4.9 at 6.7 eV and 5.2 at 9.2 eV.", "Sunlight (AM1.5G) offers 3.1 mA/cm² above the band gap of 2.80 eV, of which a film 500 nm thick on a mirror, with no reflection at its front, absorbs 1.7 by direct transitions. With only the radiative loss of a perfect absorber with that gap, a film's efficiency would be 3.8%."]}, "run_times": {"this_property": ["HSE06 single point with band energies (16 atoms, 36 k-points, bands at 7 k-points): 28 s on 16 vCPUs (AMD EPYC).", "r²SCAN single point with independent-particle optics (16 atoms, 48 k-points, 24-point k-mesh for the optics, 168 bands, k·p interpolation between the k-points): 1.7 min on 4 vCPUs (AMD EPYC).", "r²SCAN single point with independent-particle optics (16 atoms, 48 k-points, 1 k-point for the optics, 67 empty bands): 30 s on 4 vCPUs (AMD EPYC).", "Together these used 16 vCPU-minutes."]}}